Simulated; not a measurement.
{"formula": "ScPd5In4", "space_group": "P4/mmm", "property": "plasma frequency and Fermi velocity", "method": {"name": "r²SCAN", "program": "The DFT code and BoltzTraP2 26.3.1", "known_error": "In our tests on 28 metals, its plasma frequencies missed the measured ones by 13% in the median and were mostly too high, most of all in the magnets Fe and FeSn, at 1.7 and 2.6 times the measured."}, "notes": ["BoltzTraP2 interpolated the bands from 1890 irreducible k-points. The sums over the Fermi surface are at 300 K, without spin–orbit coupling. The plasma frequency is Drude's, unscreened. All electrons are taken to have one mean free path λ, which isn't calculated. Correlations that make electrons heavier are left out."], "structure": {"cell": {"a": 3.305, "c": 16.047}, "sites": [["Sc", "1a", 0, 0, 0], ["Pd", "1d", 0.5, 0.5, 0.5], ["Pd", "2h", 0.5, 0.5, 0.0975], ["Pd", "2h", 0.5, 0.5, 0.3004], ["In", "2g", 0, 0, 0.1989], ["In", "2g", 0, 0, 0.3998]], "relaxed_in": "r²SCAN", "starting_structure": "a calculated one from the Alexandria database"}, "values": {"plasma_frequency_eV": 6.04, "rms_fermi_velocity_1e5_m_per_s": 8.14, "resistivity_times_mean_free_path_1e-16_ohm_m2": 11.4, "lowest_plasma_frequency_eV": 5.15, "highest_plasma_frequency_eV": 6.44, "resistivity_times_mean_free_path_along_best_axis_1e-16_ohm_m2": 10.2, "resistivity_times_mean_free_path_along_worst_axis_1e-16_ohm_m2": 14.6}, "ground_state": {"method": "r²SCAN", "program": "dft", "energy_above_hull_meV_per_atom": 42, "magnetic_order": "none"}, "notes_on_the_results": {"notes": ["The plasma frequency is 6.44 eV in the ab plane and 5.15 along c, with a root mean square of 6.04. On their own k-mesh, these sums have 0.37 states per eV and atom at the Fermi level.", "The resistivity times λ is 10.2 × 10⁻¹⁶ Ω m² in the ab plane and 14.6 along c, with a harmonic mean of 11.4."]}, "run_times": {"this_property": ["r²SCAN single point with band energies (10 atoms, 288 k-points, bands at 56 k-points): 21 s on 4 vCPUs (AMD EPYC).", "r²SCAN single point with band energies, 9 runs (10 atoms, 288 k-points): from 12 s (bands at 128 k-points) to 26 s (bands at 945 k-points) on 16 vCPUs (AMD EPYC), summing to 2.9 min.", "BoltzTraP2, band interpolation and Boltzmann transport, 5 runs (10 atoms, 6 bands): from 11 s (304 irreducible k-points) to 47 s (1,890 irreducible k-points) on 4 vCPUs, summing to 1.7 min.", "Together these used 54 vCPU-minutes."]}}